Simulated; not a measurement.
{"fragment": "CHNH", "formula": "CH2N", "face": "θ-CuAl₂(001)", "about": "Part of a network of reactions for the thermal atomic layer deposition of CuAl2 on itself. The slab was cut from the crystal at rev-vdW-DF2's lattice (a = 6.044, c = 4.870 Å), and is 7.1 Å thick, with its lowest 55% of atoms held and Al outermost. In rev-vdW-DF2 it had the lowest surface energy of 29 endings of 9 low-index faces that aren't polar, each in its smallest cell, at chemical potentials midway between those of the film's equilibria with its two neighbouring solids. In rev-vdW-DF2's tests of this slab with Cl, CO and an adatom, a finer k-mesh than the energies' moved an energy of adsorption by up to 0.07 eV (5.8%), a wider cell (where the site was the same) by 0.02 eV (1.8%), and more held layers by 0.10 eV (8.0%), where the percentages are of those energies' mean size. The film is taken to be this form of the crystal, though it may grow in another, or be amorphous.", "method": "Plane-wave PAW DFT. rev-vdW-DF2 made the structures and vibrations, from starts that learned potentials proposed, and r²SCAN+rVV10, optB88-vdW and RPBE are single points on those structures. optB88-vdW is close kin to rev-vdW-DF2, so their agreement shows little, and RPBE has no dispersion, so it binds large fragments too weakly. A star marks what is adsorbed. Each fragment is alone in its cell on a clean face, where a film that grows is crowded and rough. Energies are electronic, with no zero-point energy unless they say so. The slab is Al64Cu24, with its lowest 48 atoms held, in a cell of 1.46 nm² by 22.5 Å, with a dipole correction. Its k-mesh is 3×3 for structures and 3×3 for energies, which are extrapolated from a Gaussian smearing of 0.2 eV. Each energy had a search for lower electronic states. rev-vdW-DF2's also tested for a magnet, and the other methods have spin only where it found one. Free molecules and solids were relaxed in rev-vdW-DF2 too, in cells and meshes of their own, and each method has one cutoff for them and the slab. Atoms count as bonded within 1.22 times the sum of their covalent radii plus 0.1 Å, and hollows of different stacking aren't told apart. Wavenumbers are with the slab held still, so by the reduced mass the stretch of a bond to one of its atoms is too low, by up to about half where that atom is much the lighter.", "search": "The learned potential PET-MAD relaxed 40 starts, which were made by docking it at random sites. It then tried 16 changes to the lowest. Another learned potential relaxed 96 more starts. DFT relaxed 4 of the proposed structures.", "known_errors": ["Against 9 binding energies of H, O and small molecules on Ru, Rh and Ir, derived from measurements, the mean absolute error was 0.33 eV (29% of the mean size) in rev-vdW-DF2, 0.49 (43%) in r²SCAN+rVV10, 0.33 (29%) in optB88-vdW and 0.29 (25%) in RPBE. In rev-vdW-DF2, all of them were too strong. RPBE's error is mostly that of NH₃ and two alkanes, which it binds too weakly or not at all. In rev-vdW-DF2, 7 differences between them of over 0.2 eV (0.61 on average) were 25% off, and 100% had the right sign. So rev-vdW-DF2 missed our pass mark (0.2 eV and 25%, with differences under 50% off and 85% right in sign). Trends between faces are barely tested. No measured case had a halogen, a precursor or a large ligand, or was on Mo or a compound.", "A random 75 early fragments were searched again, about three times as hard and from another seed. In rev-vdW-DF2 that found a state over 0.1 eV lower (3% of a mean formation energy) in 6 of them, by at most 0.8 eV. The larger ones among them had had about 50 to 65 starts on PET-MAD, where later ones have 112."], "formation_energy_eV": {"reaction": "CH4(g) + NH3(g) → CHNH* + 2.5 H2(g)", "rev-vdW-DF2": 0.84, "r²SCAN+rVV10": 1.0, "optB88-vdW": 0.71, "RPBE": 1.44, "range": "0.73 eV, 73% of their mean size (0.29 eV without RPBE)", "signs": "agree"}, "in_rev-vdW-DF2": {"bonded": "C to 2 Al; N to 1 Al", "bonds_to_the_slab_Å": {"C1–Al(s)": [2.05, 2.05], "N3–Al(s)": [1.85]}, "own_bonds_Å": {"C1–H2": 1.1, "C1–N3": 1.42, "N3–H4": 1.02}, "bader_charge_e": -1.83, "bader_charges_e": {"C1": -0.83, "H2": 0.01, "N3": -1.38, "H4": 0.36}, "work_function_eV": {"clean": 4.06, "with_it": 3.9}, "largest_move_of_a_slab_atom_Å": 0.3, "poses_and_their_eV_above_it_on_the_structures_mesh": [["C to 2 Al; N to 1 Al", 0.0], ["C to 2 Al; N to 2 Al", 0.08], ["C to 2 Al; N to 1 Al", 0.25], ["C to 2 Al and 1 Cu; N to 2 Al", 0.55]], "structure_Å": "C1 0.00 0.00 1.46; H2 -0.47 0.47 2.34; N3 0.99 -0.99 1.75; H4 1.16 -1.16 2.74; Al(s) -1.33 -0.78 0.10; Al(s) 0.78 1.33 0.10; Al(s) 1.80 -1.80 0.30"}, "run_times": ["a search for a fragment's poses with the learned potential PET-MAD (92 atoms): 197 s on 16 vCPUs (AMD EPYC).", "relaxations with a learned potential, and not DFT (92 atoms): 17 s on one shared H100.", "rev-vdW-DF2 relaxation of a slab, 5 runs (88 to 92 atoms): 45 to 172 s each on 16 vCPUs (AMD EPYC).", "rev-vdW-DF2 single point on a slab, with a search for lower electronic states, 4 runs (88 to 92 atoms): 23 to 329 s each on 16 vCPUs (AMD EPYC).", "r²SCAN+rVV10 single point on a slab, with a search for lower electronic states, 2 runs (88 to 92 atoms): 96 to 198 s each on 16 vCPUs (AMD EPYC).", "optB88-vdW single point on a slab, with a search for lower electronic states, 2 runs (88 to 92 atoms): 29 to 52 s each on 16 vCPUs (AMD EPYC).", "RPBE single point on a slab, with a search for lower electronic states, 2 runs (88 to 92 atoms): 28 to 49 s each on 16 vCPUs (AMD EPYC).", "rev-vdW-DF2 force constants of an adsorbate by finite differences in the DFT code (92 atoms): 718 s on 16 vCPUs (AMD EPYC)."]}